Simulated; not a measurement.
{"formula": "Y3Au2Al3", "space_group": "P-62m", "property": "Mössbauer parameters", "of": {"nucleus": "197Au"}, "method": {"name": "r²SCAN", "program": "dft", "known_error": "Those of linear gold(I) were 11 to 38% too small, and those of square-planar gold(III) up to 1.9 mm/s off, most of all where the measured one is near zero."}, "notes": ["Spin–orbit coupling is left out, which can move the gradients at and beside Au. In our tests it moved some heavy elements' by next to nothing, and Bi's in Bi₂Se₃ by over half.", "The line was fitted to shifts from −1.47 to +2.45 mm/s, so one outside that range may be further off."], "structure": {"cell": {"a": 7.278, "c": 3.915}, "sites": [["Y", "3f", 0.3971, 0, 0], ["Au", "2d", "1/3", "2/3", 0.5], ["Al", "3g", 0.77, 0, 0.5]], "relaxed_in": "r²SCAN", "starting_structure": "a guess, made by putting other elements into a known structure and scaling its cell"}, "values": {"sites": {"Au": {"isomer_shift_mm_per_s": null, "quadrupole_splitting_mm_per_s": 1.37, "Vzz_1e21_V_per_m2": 12.9, "asymmetry": 0, "Vzz_axis": "along c"}}}, "ground_state": {"method": "r²SCAN", "program": "dft", "energy_above_hull_meV_per_atom": 132, "magnetic_order": "none"}, "notes_on_the_results": {"notes": ["The parameters are for atoms at rest. Velocities are for the γ ray of 77.3 keV. The splitting has the sign of eQVzz, for the ground level's tabulated quadrupole moment Q of +547 mb (Stone, IAEA, INDC(NDS)-0833, 2021).", "At Au the isomer shift comes out as +6.57 mm/s.", "By Löwdin's projections in the DFT code, Au's d orbitals hold 9.54 electrons, and dxy + dx²−y² − (dxz + dyz)/2 − dz² is 0.00, with z along the axis of Vzz. These counts move charge from anions to cations, so they compare only between sites with like neighbours, and to about 0.03 electron. A positive imbalance makes Vzz more positive, but uneven p orbitals, which aren't counted, often outweigh it.", "The isomer shift is against a source in Pt, from the density at the nucleus by a straight line that is fitted to the measured shifts of 12 sites. It misses those by nearly a fifth of their range, so the shift isn't given as a value."]}, "run_times": {"this_property": ["r²SCAN single point with electric field gradients (8 atoms, 2,541 k-points): 44 s on 4 vCPUs (Intel Xeon).", "r²SCAN single point with electric field gradients on a coarser k-mesh as a check (8 atoms, 1,296 k-points): 40 s on 4 vCPUs (Intel Xeon).", "r²SCAN single point (8 atoms, 588 k-points): 16 s on 4 vCPUs (AMD EPYC).", "Together these used 6.7 vCPU-minutes."]}}